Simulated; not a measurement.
{"fragment": "Si3H8", "formula": "Si3H8", "covered_by": "C6H6*, 3 in the cell, or 1.7 a nm²", "abbreviations": {"C6H6": "benzene, C6H6"}, "face": "C54-TiSi₂(111)", "about": "Part of a network of reactions for the thermal atomic layer deposition of TiSi2 on itself. The slab was cut from the crystal at rev-vdW-DF2's lattice (a = 4.805, b = 8.267, c = 8.541 Å), and is 6.9 Å thick, with its lowest 42% of atoms held and Si outermost. In rev-vdW-DF2 it had the lowest surface energy of 26 endings of 9 low-index faces that aren't polar, each in its smallest cell, at chemical potentials midway between those of the film's equilibria with its two neighbouring solids. In rev-vdW-DF2's tests of this slab with Cl, CO and an adatom, a finer k-mesh than the energies' moved an energy of adsorption by up to 0.01 eV (1.1%), a wider cell (where the site was the same) by 0.006 eV (0.5%), and more held layers by 0.04 eV (3.5%), where the percentages are of those energies' mean size. The film is taken to be this form of the crystal, though it may grow in another, or be amorphous.", "method": "Plane-wave PAW DFT in our DFT code. rev-vdW-DF2 made the structures and vibrations, from starts that learned potentials proposed, and r²SCAN+rVV10, optB88-vdW and RPBE are single points on those structures. optB88-vdW is close kin to rev-vdW-DF2, so their agreement shows little. RPBE has no dispersion, so it binds large fragments too weakly, to the slab and to each other. A star marks what is adsorbed. Energies are electronic, with no zero-point energy unless they say so. PET-MAD ran with D3 dispersion. The slab is Ti32Si64, with its lowest 40 atoms held, in a cell of 1.82 nm² by 25 Å, with a dipole correction. Its k-mesh is 2×2 shifted for structures and 2×2 shifted for energies, which are extrapolated from a Gaussian smearing of 0.2 eV. Each energy had a search for lower electronic states. rev-vdW-DF2's also tested for a magnet, and the other methods have spin only where it found one. In a bond or a structure the slab's atoms are marked (s) and the layer's (l), and z is from the slab's highest atom under the layer alone. Atoms count as bonded within 1.22 times the sum of their covalent radii plus 0.1 Å, and hollows of different stacking aren't told apart. Wavenumbers are with the slab held still, so by the reduced mass the stretch of a bond to one of its atoms is too low, by up to about half where that atom is much the lighter. The layer is held still too, so the stretch of a heavy atom's bond to one of its light atoms can be several times too low. The layer's copies are spectators, and whatever the equation names is added to them. Every structure has that same count, which stay whole on the slab but are arranged anew, and its energy is taken against the layer alone, as its own search arranged it, which needn't be the lowest way. What is added can squeeze the spectators into the rest of a small cell, which can cost more than on a wide face at this coverage. Only a metal atom that is added, bare or in a complex, may bond to spectators, and not if one of its ligands is their like. Any other bond to one counts as another species, and so as another step. Whether such a layer would form, or last at a process's temperature, isn't tested here.", "the_layer_alone_in_rev-vdW-DF2": {"copies_by_their_bonds": {"no bond to the slab": 3}}, "known_errors": ["Against 9 binding energies of H, O and small molecules on Ru, Rh and Ir, derived from measurements, the mean absolute error was 0.33 eV (29% of the mean size) in rev-vdW-DF2, 0.49 (43%) in r²SCAN+rVV10, 0.33 (29%) in optB88-vdW and 0.29 (25%) in RPBE. In rev-vdW-DF2, all of them were too strong. RPBE's error is mostly that of NH₃ and two alkanes, which it binds too weakly or not at all. In rev-vdW-DF2, 7 differences between them of over 0.2 eV (0.61 on average) were 25% off, and 100% had the right sign. So rev-vdW-DF2 missed our pass mark (0.2 eV and 25%, with differences under 50% off and 85% right in sign). Trends between faces are barely tested. No measured case had a halogen, a precursor or a large ligand, or was on Mo or a compound.", "That check is of clean faces. Among spectators only two values were checked, water's binding among O on Ru and CO's barrier to burning among O on Rh (with 0.44 of a layer, against the measured 0.5), and the mean absolute error was 0.18 eV (20% of the mean size) in rev-vdW-DF2, 0.33 (37%) in r²SCAN+rVV10, 0.18 (21%) in optB88-vdW and 0.27 (30%) in RPBE. These are too few for a pass.", "A lower arrangement may exist. A fragment that is no step's reactant has seldom had such a start.", "Of 161 random states and tops on covered faces, a search twice as long from another seed found one lower by over 0.1 eV for 29 (18%), by 1.12 eV at most, and only a higher one for 25. It found one for 1 of the 2 that had none.", "In 14 random cases with no spin in the narrower cells, VASP's r²SCAN+rVV10 gave the saddles' heights over their two ends within 0.008 eV of this program's on average (1.0% of their mean size), and 0.04 eV at worst."], "search": "The learned potential PET-MAD relaxed 56 starts, and then 32 changes to the lowest. The starts brought the free molecule down onto the layer or into a hole in it, or took its poses from the clean face, so a lower form may lie behind a barrier. Some were set aside, as it broke up (16 starts); a spectator rose out of contact with the slab (2 starts). Another learned potential relaxed the lowest again. DFT relaxed 6 of the proposed structures.", "reaction": "Si3H8(g) → Si3H8*", "its_energy_eV": {"covered": {"rev-vdW-DF2": -0.63, "r²SCAN+rVV10": -0.55, "optB88-vdW": -0.76, "RPBE": 0.5, "range": "1.26 eV, 207% of their mean size (0.21 eV without RPBE)", "signs": "differ, but only by RPBE's"}, "clean": {"rev-vdW-DF2": -0.8, "r²SCAN+rVV10": -0.82, "optB88-vdW": -0.7, "RPBE": 0.42}}, "rise_from_the_clean_face_eV": {"rev-vdW-DF2": 0.17, "r²SCAN+rVV10": 0.27, "optB88-vdW": -0.05, "RPBE": 0.07, "range": "0.32 eV, 229% of their mean size (0.32 eV without RPBE)", "signs": "differ"}, "entrance": "PET-MAD pressed the molecule through the layer onto the slab and lifted it off in several ways, and DFT relaxed only the highest point of the lowest one or two, with the height of its centre held and springs that keep its bonds from stretching far, which can raise it. A point whose layer then moved by over 0.8 Å is passed over, so the easiest way in may be lower. It lay 5.3 Å from the slab, and at -0.22 eV against the free molecule in rev-vdW-DF2. So no clear barrier over the gas was seen, but the potential may hide one further in. The layer moved by up to 0.7 Å in that relaxation, so a point further in may lie higher.", "in_rev-vdW-DF2": {"bonded": "H to 1 Ti", "bonded_on_the_clean_face": "Si to 1 Si and 1 Ti; H to 1 Si and 1 Ti; H to 1 Ti", "bonds_to_the_slab_Å": {"H4–Ti(s)": [2.04]}, "own_bonds_Å": {"Si1–H2": 1.49, "Si1–H3": 1.5, "Si1–H4": 1.53, "Si1–Si5": 2.36, "Si5–H6": 1.5, "Si5–H7": 1.5, "Si5–Si8": 2.36, "Si8–H9": 1.5, "Si8–H10": 1.5, "Si8–H11": 1.5}, "bader_charge_e": -0.09, "bader_charges_e": {"Si1": 1.83, "Si5": 1.31, "Si8": 1.95}, "work_function_eV": {"the_layer_alone": 4.35, "with_it": 4.32}, "wavenumbers_cm-1": "41 52 61 69 79 108 119 133 335 346 380 393 440 480 507 552 631 656 755 842 856 889 903 911 924 1942 2097 2105 2125 2131 2143 2147 2150", "to_the_nearest_spectators_Å": ["H11–H(l) 2.54", "Si5–H(l) 3.46", "Si8–H(l) 3.55"], "structure_Å": "Si1 0.00 0.00 2.27; H2 -0.75 -1.25 1.96; H3 -0.76 0.74 3.34; H4 -0.03 1.02 1.14; Si5 2.22 -0.37 2.98; H6 2.47 0.52 4.17; H7 3.19 0.02 1.91; Si8 2.53 -2.61 3.65; H9 2.35 -2.71 5.14; H10 1.54 -3.52 3.00; H11 3.91 -3.08 3.31; Ti(s) -0.19 1.06 -0.90; H(l) 4.49 -5.55 3.44; H(l) 2.90 3.02 3.06; H(l) 5.75 -1.15 3.34"}, "notes": ["Some of the clean face's values are from a cell of another width.", "Si3H8* is bound differently on the clean face (Si to 1 Si and 1 Ti; H to 1 Si and 1 Ti; H to 1 Ti), so the two faces' values are of unlike states."], "doubts": ["Some of these results are doubtful; see the notes after them."], "notes_on_the_results": {"doubts": ["Si3H8* has a pose 0.30 eV lower in rev-vdW-DF2 that counts as broken, though its Si–H distance is only 1.91 Å, so its energy depends on where a bond is taken to end.", "In rev-vdW-DF2 2 of 6 starts of Si3H8* didn't stay as they were. The lowest of those became SiH3SiH2SiH2* + H*, 0.30 eV below the given state, which may be short-lived.", "On PET-MAD 18 of 56 starts of Si3H8* broke up, so it may split where it reaches the slab, as most of those starts put it in a ready hole in the layer. Its state is only the lowest that stayed whole.", "In rev-vdW-DF2 2 of 5 starts of Si3H8* on the clean face didn't stay as they were. The lowest of those became SiH3SiHSiH3* + H*, 0.03 eV above the given state, which may be short-lived.", "On PET-MAD 20 of 112 starts of Si3H8* on the clean face broke up, so it may split as it lands. Its state is only the lowest that stayed whole."]}, "run_times": ["a search for a fragment's layers with the learned potential PET-MAD (192 atoms): 5,663 s on 16 vCPUs (AMD EPYC).", "anneals by molecular dynamics, and relaxations with a learned potential, and not DFT (132 atoms): 143 s on one shared H100.", "relaxations with a learned potential, and not DFT, 2 runs (132 to 143 atoms): 3 to 4 s each on one shared H100.", "rev-vdW-DF2 relaxation of a slab in our DFT code, 10 runs (132 to 143 atoms): 40 to 540 s each on 16 vCPUs (AMD EPYC, Intel Xeon).", "rev-vdW-DF2 single point on a slab in our DFT code, with a search for lower electronic states, 6 runs (132 to 143 atoms): 32 to 408 s each on 16 vCPUs (AMD EPYC, Intel Xeon).", "a search for a fragment's poses with the learned potential PET-MAD (107 atoms): 1,375 s on 16 vCPUs (AMD EPYC).", "a search for a fragment's poses among spectators with the learned potential PET-MAD (143 atoms): 1,226 s on 16 vCPUs (Intel Xeon).", "r²SCAN+rVV10 single point on a slab in our DFT code, with a search for lower electronic states, 4 runs (132 to 143 atoms): 117 to 161 s each on 16 vCPUs (AMD EPYC).", "optB88-vdW single point on a slab in our DFT code, with a search for lower electronic states, 4 runs (132 to 143 atoms): 45 to 136 s each on 16 vCPUs (AMD EPYC, Intel Xeon).", "RPBE single point on a slab in our DFT code, with a search for lower electronic states, 4 runs (132 to 143 atoms): 39 to 59 s each on 16 vCPUs (AMD EPYC, Intel Xeon).", "rev-vdW-DF2 force constants of an adsorbate by finite differences in our DFT code, 2 runs (143 atoms): 1,416 to 2,679 s each on 16 vCPUs (Intel Xeon).", "rev-vdW-DF2 relaxation with a molecule's height held in our DFT code, with the learned potential PET-MAD choosing the steps, 2 runs (143 atoms): 370 to 416 s each on 16 vCPUs (Intel Xeon)."]}